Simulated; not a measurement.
{"formula": "CsLiLaCl5", "space_group": "C2/c", "property": "electric field gradients and quadrupole couplings", "method": {"name": "r²SCAN+rVV10", "program": "dft", "known_error": "In our tests on 74 crystals, 83 quadrupole couplings of various elements lay typically 10% from the measured ones, and within 25% four times in five, though small ones can be far off."}, "notes": ["The gradients are for atoms at rest. Vzz is the tensor's principal value of largest size. A coupling is the size of eQVzz/h, for the isotope's tabulated quadrupole moment Q (Stone, IAEA, INDC(NDS)-0833, 2021). A site's number counts its element's sites in the structure's order.", "The remaining notes are on the crystal's structure and ground state.", "The gap of a halide in r²SCAN+rVV10 is typically 25 to 35% too narrow, by our tests."], "structure": {"cell": {"a": 8.963, "b": 12.444, "c": 10.189, "beta": 110.49}, "sites": [["Cs", "4e", 0, 0.3546, 0.25], ["Li", "4e", 0, 0.6887, 0.25], ["La", "4a", 0, 0, 0], ["Cl", "4e", 0, 0.0869, 0.25], ["Cl", "8f", 0.105, 0.2024, 0.6113], ["Cl", "8f", 0.1887, 0.4233, 0.929]], "relaxed_in": "r²SCAN+rVV10", "starting_structure": "a calculated one from the Alexandria database"}, "values": {"sites": {"Cs": {"Vzz_1e21_V_per_m2": 8.24, "asymmetry": 0.09, "isotope": "133Cs", "quadrupole_coupling_size_MHz": 0.683, "highest_NQR_line_MHz": 0.146}, "Li": {"Vzz_1e21_V_per_m2": -0.036, "asymmetry": 0.8, "isotope": "7Li", "quadrupole_coupling_size_MHz": 0.035, "highest_NQR_line_MHz": 0.019}, "La": {"Vzz_1e21_V_per_m2": -5.04, "asymmetry": 0.64, "isotope": "139La", "quadrupole_coupling_size_MHz": 25.1, "highest_NQR_line_MHz": 5.15}, "Cl1": {"Vzz_1e21_V_per_m2": 3.13, "asymmetry": 0.58, "Vzz_axis": "along c", "isotope": "35Cl", "quadrupole_coupling_size_MHz": 6.19, "highest_NQR_line_MHz": 3.26}, "Cl2": {"Vzz_1e21_V_per_m2": 3.12, "asymmetry": 0.39, "Vzz_axis": "at 31° to its shortest bond (to Li)", "isotope": "35Cl", "quadrupole_coupling_size_MHz": 6.17, "highest_NQR_line_MHz": 3.16}, "Cl3": {"Vzz_1e21_V_per_m2": 3.52, "asymmetry": 0.38, "Vzz_axis": "at 20° to its shortest bond (to Li)", "isotope": "35Cl", "quadrupole_coupling_size_MHz": 6.96, "highest_NQR_line_MHz": 3.57}}}, "ground_state": {"method": "r²SCAN+rVV10", "program": "dft", "energy_above_hull_meV_per_atom": 89, "magnetic_order": "none"}, "notes_on_the_results": {"notes": ["By Löwdin's projections, Cl1's p orbital along the axis of Vzz holds 1.74 electrons, and the two across it 1.84 each on average; Cl2's p orbital along the axis of Vzz holds 1.81 electrons, and the two across it 1.87 each on average; Cl3's p orbital along the axis of Vzz holds 1.81 electrons, and the two across it 1.87 each on average. These counts move charge from anions to cations, so they compare only between sites with like neighbours, and to about 0.03 electron. In our tests an imbalance of under 0.2 electron followed the gradient poorly."]}, "run_times": {"this_property": ["r²SCAN+rVV10 single point with electric field gradients (16 atoms, 84 k-points): 20 s on 16 vCPUs (Intel Xeon).", "r²SCAN+rVV10 single point (16 atoms, 84 k-points): 25 s on 16 vCPUs (Intel Xeon).", "Together these used 12 vCPU-minutes."]}}